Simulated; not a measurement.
{"formula": "Ni3CoS4", "space_group": "P-43m", "property": "Bader charges", "method": {"name": "r²SCAN, with Bader's analysis of the density", "program": "our DFT code", "known_error": "In our tests on over 100 crystals, our DFT code's and VASP's mean charges of an element differed by 0.01 e in the median, and by about 0.3 e at most, in perchlorates, where our DFT code's match a calculation with all the electrons."}, "notes": ["A Bader charge is not an oxidation state: in a salt it's usually smaller, and in an alloy it also counts how the atoms share the space.", "Our own script averages the atoms' charges, and gives any maximum of the density on a bond between two like atoms of a non-metal or metalloid to those atoms.", "Electrons between the atoms, as in an electride, count as an atom's unless the density has a maximum there.", "The remaining notes are on the crystal's structure and ground state.", "Without a U, r²SCAN can turn an insulating sulfide or selenide with moments into a metal, as r²SCAN did GaV₄S₈ in our tests, though most such metals had no gap in HSE06 either.", "r²SCAN can give a metal moments that are too large, or that the real one lacks, and can choose the wrong order."], "values": {"mean_charges_e": {"Ni": 0.54, "Co": 0.62, "S": -0.56}, "mean_basin_volumes_Å3": {"Ni": 11.7, "Co": 9.8, "S": 21.6}}, "structure": {"cell": {"a": 5.086}, "sites": [["Ni", "3c", 0, 0.5, 0.5], ["Co", "1b", 0.5, 0.5, 0.5], ["S", "4e", 0.2523, 0.2523, 0.2523]], "relaxed_in": "r²SCAN", "starting_structure": "a calculated one from the Alexandria database"}, "ground_state": {"method": "r²SCAN", "program": "our DFT code", "energy_above_hull_meV_per_atom": 80, "magnetic_order": "ferromagnetic"}, "run_times": {"this_property": ["Our DFT code, r²SCAN single point with Bader charges (8 atoms, 1,024 k-points, spin-polarised): 86 s on 4 vCPUs (AMD EPYC)."]}}